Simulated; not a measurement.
{"formula": "La2YAg6", "space_group": "P6/mmm", "property": "electric field gradients and quadrupole couplings", "method": {"name": "r²SCAN", "program": "dft", "known_error": "In our tests on 74 crystals, 83 quadrupole couplings of various elements lay typically 10% from the measured ones, and within 25% four times in five, though small ones can be far off."}, "notes": ["The gradients are for atoms at rest. Vzz is the tensor's principal value of largest size. A coupling is the size of eQVzz/h, for the isotope's tabulated quadrupole moment Q (Stone, IAEA, INDC(NDS)-0833, 2021)."], "caution": "Some of these results are doubtful; see the notes after them.", "values": {"sites": {"La": {"Vzz_1e21_V_per_m2": 9.41, "asymmetry": 0.0, "Vzz_axis": "along c (towards a neighbouring La)", "isotope": "139La", "quadrupole_coupling_size_MHz": 46.9, "highest_NQR_line_MHz": 10.0}, "Y": {"Vzz_1e21_V_per_m2": -0.9, "asymmetry": 0.0}, "Ag": {"Vzz_1e21_V_per_m2": 10.7, "asymmetry": 0.39}}}, "structure": {"cell": {"a": 8.273, "c": 3.604}, "sites": [["La", "2c", "1/3", "2/3", 0], ["Y", "1a", 0, 0, 0], ["Ag", "6k", 0.3299, 0, 0.5]], "relaxed_in": "r²SCAN", "starting_structure": "a calculated one from the Alexandria database"}, "ground_state": {"method": "r²SCAN", "program": "dft", "energy_above_hull_meV_per_atom": 35, "magnetic_order": "none"}, "notes_on_the_results": {"notes": ["At Y and Ag, a coarser mesh of k-points may change the gradient by up to a quarter, or by 0.04 × 10²¹ V/m² where it is small."]}, "run_times": {"this_property": ["r²SCAN single point with electric field gradients (9 atoms, 2,300 k-points): 17 s on 16 vCPUs (AMD EPYC).", "r²SCAN single point with electric field gradients (9 atoms, 1,152 k-points): 30 s on 4 vCPUs (AMD EPYC).", "Together these used 6.5 vCPU-minutes."]}}